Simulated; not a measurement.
{"material": "amorphous Si₉₂Na₈ oxide", "family": "silicate glasses and oxynitrides", "design": {"base": "Si", "second": "Na", "second_percent": 8, "third": null, "third_percent": 0, "fourth": null, "fourth_percent": 0, "nitrogen": 0}, "nominal_atomic_percent": {"Na": 2.78, "O": 65.28, "Si": 31.94}, "method": "One cell of this glass, which learned potentials quenched from the melt and DFT then relaxed. One cell's values scatter about the glass's. Springs kept the hot anions from pairing. So fast a quench leaves more disorder than a real glass has, and the composition may really crystallise or unmix. VASP then calculated the cells in r²SCAN+rVV10 at one k-point, without spin. A cell counts as relaxed if no force is over 0.15 eV/Å. A learned potential proposes how the ions follow a strain or a field, and directions in which it slides are pinned. That can leave one cell's modulus a fifth too high. The moduli are Voigt's averages, an upper bound. Neighbours are counted within 1.32 times the cation's usual distance to its three nearest anions, and their means are over the cations. The mean bond length averages each kind of bond's median. The formation energy is from the elements' crystals and molecules, whose runs had their own cutoff and k-meshes, with no correction. The electrons' responses are plain r²SCAN's. The spectrum is of independent electrons on a finer mesh, with the empty bands raised by HSE06's shift. Tauc's line is fitted where α is 30,000 to 200,000 per cm, and no gap is given where it ends well below the cells' lowest transitions. The index is at 633 nm, from ε∞ in a finite field, with that spectrum's dispersion.", "check_against_measurements": {"summary": "Against measurements on dense films and bulk glasses of oxides and oxynitrides, this method's mean error, and its root-mean-square error in a change, were: density 1% low and 5% (45 cases); Young's modulus 18% low and 21% (29 cases); index 1% high and 3% (34 cases); dielectric constant κ 3% low and 37% (76 cases); Tauc gap 13% low and 23% (31 cases, and 1 with no value). Over amorphous materials of all sorts, they were 1% high and 2% for 50 bond lengths, and 1% high and 13% for 53 coordination numbers. No formation energy or thermal conductivity was compared.", "properties": {"density": {"bar": "met", "least_change_taken_as_resolved": "12%"}, "Young's modulus": {"bar": "missed, with an error in a change of 21% (23% among films), against a bar of 11% and 64% for predicting no change", "least_change_taken_as_resolved": "26%"}, "refractive index": {"bar": "missed, with an error in a change of 4.1% among films, against a bar of 3.5% and 19% for predicting no change", "least_change_taken_as_resolved": "7%"}, "dielectric constant κ": {"bar": "missed, with an error in a change of 37% (45% among films), against a bar of 15% and 90% for predicting no change", "least_change_taken_as_resolved": "57%"}, "Tauc gap": {"bar": "missed, with an error in a change of 23%, against a bar of 9% and 39% for predicting no change", "least_change_taken_as_resolved": "26%"}, "mean bond length": {"bar": "missed, with an error in a change of 2.7% among films, against a bar of 2% and 22% for predicting no change", "least_change_taken_as_resolved": "4%"}, "mean coordination number": {"bar": "missed, with an error in a change of 13% (15% among films), against a bar of 10% and 69% for predicting no change", "least_change_taken_as_resolved": "17%"}}}, "atoms_in_the_cell": {"Na": 2, "O": 65, "Si": 32}, "density_g_per_cm3": 2.227, "youngs_modulus_gpa": 70.34, "mean_coordination": 4.0, "mean_bond_length_angstrom": 1.669, "formation_energy_ev_per_atom": -2.958, "static_dielectric_constant": 4.168, "refractive_index": 1.464, "tauc_gap_ev": 7.701, "bulk_modulus_gpa": 45.732, "shear_modulus_gpa": 28.28, "electronic_dielectric_constant": 2.121, "hse06_gap_between_levels_at_gamma_ev": 5.196, "failures": [], "structure_from_the_learned_potential": {"cubic_cell_side_angstrom": 11.408, "positions_angstrom": {"Na": [[1.722, 7.044, 1.963], [4.8, 10.437, 6.766]], "O": [[5.41, 0.976, 9.379], [2.058, 3.702, 8.811], [1.077, 1.529, 7.658], [1.661, 9.834, 10.352], [2.208, 6.257, 9.273], [5.187, 1.065, 2.297], [4.831, 5.625, 4.701], [0.137, 10.87, 0.859], [0.441, 4.36, 3.191], [0.284, 4.864, 10.308], [1.801, 0.698, 5.324], [10.753, 8.037, 6.318], [1.716, 7.304, 6.844], [10.603, 0.569, 3.158], [9.249, 4.333, 2.776], [2.926, 8.054, 3.334], [3.309, 8.363, 8.62], [3.476, 10.808, 8.775], [8.916, 10.95, 5.037], [2.387, 5.06, 4.682], [9.334, 3.789, 10.459], [4.737, 3.344, 1.121], [11.029, 3.376, 0.976], [7.91, 9.139, 3.038], [10.923, 5.964, 1.29], [4.207, 8.032, 5.765], [9.178, 7.816, 1.399], [10.628, 1.327, 5.694], [6.351, 6.637, 6.518], [7.955, 8.727, 6.062], [0.167, 2.28, 10.011], [6.844, 7.203, 10.523], [1.125, 9.614, 7.84], [6.691, 0.507, 0.208], [2.7, 1.504, 9.884], [0.934, 3.208, 5.617], [7.386, 5.001, 0.436], [3.969, 6.029, 7.305], [9.241, 10.397, 7.633], [3.467, 5.314, 2.301], [8.154, 7.235, 8.27], [3.595, 10.277, 4.683], [4.151, 11.372, 0.033], [10.491, 10.426, 9.955], [8.224, 9.288, 9.892], [11.293, 5.635, 5.37], [6.801, 11.057, 6.721], [5.788, 9.923, 1.56], [8.847, 6.234, 6.031], [4.926, 5.828, 0.172], [1.525, 10.801, 3.044], [9.818, 7.305, 3.901], [8.691, 2.001, 3.902], [10.631, 9.437, 2.842], [4.168, 3.24, 3.669], [5.532, 8.666, 3.782], [6.646, 3.281, 3.013], [1.146, 9.525, 5.277], [6.463, 7.303, 1.706], [2.683, 4.584, 11.29], [8.283, 2.614, 1.177], [0.022, 8.303, 0.125], [9.488, 6.922, 10.445], [8.183, 0.49, 9.526], [6.998, 2.772, 10.299]], "Si": [[9.673, 0.833, 4.471], [6.442, 6.343, 0.401], [0.822, 8.631, 6.567], [3.984, 8.697, 4.26], [5.428, 11.407, 1.064], [8.189, 7.679, 9.784], [4.846, 6.564, 6.03], [8.133, 10.347, 6.377], [10.27, 7.195, 0.413], [3.952, 0.483, 9.907], [6.846, 1.158, 10.143], [3.73, 4.812, 3.848], [0.87, 4.547, 4.745], [10.198, 6.813, 5.397], [6.433, 8.748, 2.477], [0.173, 9.867, 11.003], [1.853, 4.858, 9.919], [10.886, 3.532, 10.776], [9.031, 10.535, 9.218], [5.21, 2.672, 2.546], [9.358, 8.46, 2.874], [8.232, 3.034, 2.754], [7.967, 3.575, 11.305], [10.709, 4.521, 2.077], [2.03, 10.685, 4.574], [7.801, 7.268, 6.71], [2.353, 9.638, 8.908], [2.828, 6.956, 7.962], [0.019, 10.783, 2.465], [3.962, 4.741, 0.853], [0.746, 1.675, 6.069], [1.495, 2.198, 9.059]]}}, "structure_relaxed_by_dft": {"cubic_cell_side_angstrom": 11.395, "positions_angstrom": {"Na": [[1.743, 7.053, 1.904], [4.77, 10.437, 6.749]], "O": [[5.41, 0.97, 9.364], [2.056, 3.692, 8.802], [1.073, 1.516, 7.657], [1.674, 9.838, 10.339], [2.191, 6.251, 9.261], [5.188, 1.053, 2.294], [4.83, 5.625, 4.688], [0.131, 10.862, 0.856], [0.438, 4.359, 3.199], [0.276, 4.856, 10.296], [1.808, 0.702, 5.32], [10.728, 8.042, 6.299], [1.699, 7.293, 6.836], [10.571, 0.57, 3.15], [9.23, 4.349, 2.768], [2.906, 8.047, 3.331], [3.309, 8.35, 8.606], [3.482, 10.795, 8.75], [8.875, 10.949, 5.029], [2.387, 5.053, 4.69], [9.322, 3.775, 10.45], [4.726, 3.329, 1.119], [11.016, 3.373, 0.985], [7.905, 9.117, 3.043], [10.921, 5.964, 1.284], [4.179, 8.025, 5.762], [9.178, 7.821, 1.384], [10.618, 1.302, 5.694], [6.329, 6.654, 6.521], [7.949, 8.72, 6.036], [0.173, 2.266, 10.014], [6.841, 7.203, 10.517], [1.123, 9.605, 7.832], [6.694, 0.489, 0.201], [2.702, 1.492, 9.877], [0.918, 3.202, 5.621], [7.389, 4.996, 0.447], [3.95, 6.008, 7.29], [9.243, 10.375, 7.613], [3.468, 5.309, 2.3], [8.145, 7.242, 8.254], [3.603, 10.274, 4.662], [4.156, 11.341, 0.028], [10.494, 10.421, 9.93], [8.222, 9.287, 9.882], [11.28, 5.63, 5.382], [6.784, 11.027, 6.767], [5.781, 9.897, 1.568], [8.826, 6.232, 6.014], [4.924, 5.815, 0.169], [1.523, 10.807, 3.037], [9.823, 7.278, 3.88], [8.683, 2.021, 3.909], [10.627, 9.427, 2.847], [4.152, 3.227, 3.674], [5.523, 8.632, 3.787], [6.63, 3.284, 3.008], [1.158, 9.522, 5.272], [6.465, 7.279, 1.718], [2.671, 4.582, 11.282], [8.275, 2.604, 1.183], [0.036, 8.298, 0.112], [9.484, 6.914, 10.422], [8.194, 0.502, 9.509], [6.978, 2.768, 10.298]], "Si": [[9.65, 0.838, 4.471], [6.439, 6.332, 0.403], [0.813, 8.626, 6.556], [3.973, 8.685, 4.254], [5.431, 11.382, 1.063], [8.184, 7.678, 9.771], [4.829, 6.557, 6.023], [8.116, 10.336, 6.374], [10.269, 7.19, 0.401], [3.957, 0.476, 9.894], [6.847, 1.155, 10.126], [3.724, 4.803, 3.846], [0.87, 4.543, 4.751], [10.183, 6.804, 5.385], [6.427, 8.724, 2.485], [0.183, 9.865, 10.984], [1.844, 4.849, 9.908], [10.873, 3.522, 10.77], [9.032, 10.529, 9.198], [5.196, 2.66, 2.548], [9.357, 8.446, 2.868], [8.218, 3.044, 2.755], [7.955, 3.567, 11.297], [10.699, 4.526, 2.079], [2.036, 10.683, 4.563], [7.787, 7.269, 6.697], [2.357, 9.63, 8.892], [2.815, 6.943, 7.951], [0.016, 10.78, 2.461], [3.955, 4.73, 0.849], [0.745, 1.667, 6.072], [1.495, 2.187, 9.056]]}}, "run_times": ["melt and quench on the learned potential PET-MAD-S 1.6 (with VASP's single points, to correct its pressure), 5 runs (99 to 102 atoms): 5,640 to 6,461 s each on 4 vCPUs (AMD EPYC, Intel Xeon).", "r²SCAN+rVV10 relaxation in VASP, 6 runs (99 to 102 atoms): 532 to 1,196 s each on 16 vCPUs (AMD EPYC, Intel Xeon).", "r²SCAN response to a field in VASP, 4 runs (99 to 102 atoms): 819 to 2,212 s each on 16 vCPUs (AMD EPYC, Intel Xeon).", "r²SCAN response to a field in VASP (again, by damped steps, as the Born charges had missed their sum rule), 2 runs (99 atoms): 817 to 1,059 s each on 16 vCPUs (Intel Xeon).", "r²SCAN+rVV10 force constants in VASP, 4 runs (99 to 102 atoms): 806 to 1,652 s each on 16 vCPUs (AMD EPYC).", "r²SCAN+rVV10 elastic constants in VASP, 6 runs (99 to 102 atoms): 1,448 to 2,539 s each on 16 vCPUs (AMD EPYC, Intel Xeon).", "HSE06 levels in VASP, 4 runs (99 to 102 atoms): 99 to 182 s each on 16 vCPUs (AMD EPYC, Intel Xeon).", "r²SCAN optical spectrum in VASP, 4 runs (99 to 102 atoms): 503 to 611 s each on 16 vCPUs (AMD EPYC).", "melt and quench on the learned potential PET-MAD-S 1.6 (102 atoms): 3,331 s on 4 vCPUs (Intel Xeon)."]}